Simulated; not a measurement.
{"formula": "NiO2", "space_group": "P-3m1", "property": "core-level binding energy in X-ray photoemission", "of": {"line": "O 1s"}, "method": {"name": "r²SCAN+U (U = 2.4 eV on Ni) without the valence electrons' spin–orbit coupling, with a core electron taken out of one atom in a supercell of 54 atoms, and the valence electrons relaxed (ΔSCF)", "program": "dft", "known_error": "We have set no line with a U against a measurement. Without one, r²SCAN's own energies in crystals with a gap were usually too high, by up to 1.3 eV for a 1s line and 3.8 for others."}, "notes": ["The hole leaves the supercell charged. The DFT code adds 0.22 eV for its periodic images, with the electrons' permittivity of 4.4 to 13.5 that it gives in r²SCAN.", "Counted from the valence band's top, an energy tells as much of that top as of the atom's charge, and a spectrum that is counted from the Fermi level would lie higher.", "The energies are the calculation's own, with no measured line to set their scale. In the supercell, the DFT code's search for a lower state of the electrons was off. Satellites, vibrations and surfaces are left out.", "The remaining notes are on the crystal's structure and ground state.", "In a compound of low-spin Fe, Co or Ni without moments, the gap in r²SCAN+U+rVV10 can be too wide as well as too narrow."], "structure": {"cell": {"a": 2.77, "c": 4.35}, "sites": [["Ni", "1a", 0, 0, 0], ["O", "2d", "1/3", "2/3", 0.2171]], "relaxed_in": "r²SCAN+U+rVV10 (U = 2.4 eV on Ni)", "starting_structure": "a calculated one from the Materials Project"}, "values": {"binding_energy_from_the_valence_band_top_eV": 528.07, "counted_from": "the valence band's top"}, "ground_state": {"method": "r²SCAN+U+rVV10", "program": "dft", "energy_above_hull_meV_per_atom": 156, "magnetic_order": "none"}, "notes_on_the_results": {"notes": ["The same calculation in plain r²SCAN gives 528.27 eV."]}, "run_times": {"this_property": ["r²SCAN+U single point (3 atoms, 324 k-points): 3 s on 4 vCPUs (AMD EPYC).", "r²SCAN DFPT permittivity and Born charges with their ground state (3 atoms, 756 k-points, 756-point k-mesh for the density and further k-points of its own for the field's response): 16 s on 4 vCPUs (AMD EPYC).", "pydefect, image-charge correction: 1 s on 4 vCPUs (AMD EPYC).", "r²SCAN+U ΔSCF core-level binding energy from a ground state and a spin-polarised core-hole run (54 atoms, 18 k-points): 98 s on 16 vCPUs (AMD EPYC).", "r²SCAN+U+rVV10 single point (3 atoms, 324 k-points): 6 s on 4 vCPUs (AMD EPYC).", "r²SCAN single point (3 atoms, 324 k-points): 3 s on 4 vCPUs (AMD EPYC).", "r²SCAN ΔSCF core-level binding energy from a ground state and a spin-polarised core-hole run (54 atoms, 18 k-points): 45 s on 16 vCPUs (AMD EPYC).", "Together these used 40 vCPU-minutes."]}}